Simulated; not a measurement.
{"material": "Ca₀.₅Pb₀.₅HfO₃/KTa₀.₅Nb₀.₅O₃ on DyScO₃(001)", "family": "junctions of perovskite oxides", "design": {"substrate": "DyScO3", "face": "001", "first": "Ca0.5Pb0.5HfO3", "second": "KTa0.5Nb0.5O3"}, "junction": "Ca₀.₅Pb₀.₅HfO₃/KTa₀.₅Nb₀.₅O₃ on DyScO₃(001)", "structure": "perovskite", "substrate": "DyScO₃", "face": "(001)", "method": {"program": "dft", "version": "0.2.0 for most permittivities and relaxations of superlattices", "settings": "PAW at 520 eV. Each layer is relaxed in r²SCAN as a strained bulk crystal. Its band edges are those of a dielectric-dependent hybrid, which is PBE0 with its share of exact exchange set once to the inverse of the layer's electronic permittivity in r²SCAN. r²SCAN adds the shifts from a finer k-mesh and from spin–orbit coupling. The potentials at the atoms of an r²SCAN superlattice line up the two layers, whose middles are held while the interfaces relax, and the barriers are the mean of its two interfaces'."}, "check_against_measurements": {"summary": "The barrier for holes was compared with five measured junctions (Schafranek et al., 2011; Treske et al., 2015; Baniecki et al., 2017; Kim et al., 2019; Hoffmann et al., 2026), which are too few for a verdict. Two of the five are photoemission values that their authors think 0.3 and 0.4 eV too small, and two more junctions were left out since laboratories disagree. Its mean error was 0.58 eV in a value, more than the measured values' mean size of 0.34 eV, and 0.43 eV in a change between two junctions, which beats predicting no change (0.73 eV) only through one of the five. Two barriers calculated as 1.1 eV were measured as 0.16 and 0.30 eV, and one calculated as −0.54 eV as 0.15 eV. HSE06, which hadn't been chosen beforehand, did better on the same five, with 0.37 eV in a value and 0.16 eV in a change. The barrier for electrons did worse than predicting no change, with a mean error of 1.2 eV on six junctions, whose values were derived from valence offsets and gaps, or from tunnelling fits that their authors call underestimates (Kim et al., 2017 and 2019; Cho et al., 2021). Alloys and the gaps are unchecked.", "properties": {"barrier for holes": {"bar": "missed, with too few cases, an error in a change of 0.43 eV, against a bar of 0.35 and 0.73 for predicting no change, and an error in a value of 0.58 eV, against a bar of 0.17", "least_change_taken_as_resolved": "0.75 eV"}}, "failed": {"barrier for electrons": "an error in a change of 0.83 eV, against a bar of 0.13 and 0.27 for predicting no change"}}, "warnings": "An alloy is one small ordered cell, the interfaces are undoped, and the atoms don't vibrate. Whether a layer could be grown, or would relax its strain, separate or take another structure, is untested. Each bulk layer keeps a centre of inversion, so a ferroelectric is calculated unpolarised. The superlattice's free planes can polarise. In five junctions with a titanate, barring their moves in the plane changed the r²SCAN line-up by up to 0.05 eV. Relaxed in the DFT code's r²SCAN, eleven alloys' lattice constants lay from 0.1% below to 0.8% above the interpolated ones, so an alloy's strains can be out by that much. Two B cations in equal amounts are in rock-salt order, whose gap may be far from a random alloy's. The layers share an AO plane at one interface and a BO₂ plane at the other, and the barriers are the mean of the two. Those planes leave no charge even where the cations' valences differ, so any electron gas is left out.", "definitions": "The barrier for electrons is the second layer's conduction edge less the first's, and that for holes is the first's valence edge less the second's. Of the four methods, the last is the result, and the only one that the check against measurements speaks of. The substrate only sets the lattice in the plane. Strain is positive under tension, against a lattice that in an alloy is interpolated linearly between calculated ones.", "barriers_from_the_first_layer_into_the_second_eV": {"r²SCAN": {"electrons": -2.445, "holes": 0.986}, "HSE06": {"electrons": -2.391, "holes": 1.272}, "dielectric-dependent hybrid": {"electrons": -2.41, "holes": 1.149}, "that hybrid with spin–orbit coupling": {"electrons": -2.034, "holes": 1.153}}, "calculated_alignment": "staggered (type II)", "layers": [{"material": "Ca₀.₅Pb₀.₅HfO₃", "is_an_ordered_model_of_an_alloy": true, "strains_along_the_cell_vectors_in_the_plane_percent": [-2.79, -2.79], "principal_strains_in_the_plane_percent": [-2.79, -2.79], "strain_along_the_growth_percent": 2.52, "mean_bonds_A": {"Hf–O": 2.069}, "mean_B_O_B_angles_degrees": {"in the plane": 148.9, "across the plane": 156.8}, "electronic_permittivity_r2scan": 4.89, "share_of_exact_exchange": 0.204, "orbitals_of_the_edges_r2scan": {"valence": {"O 2p": 0.722, "Pb 6s": 0.265, "Pb 6p": 0.008}, "conduction": {"O 2s": 0.125, "O 2p": 0.107, "Hf 5s": 0.006, "Hf 6s": 0.019, "Hf 5d": 0.088, "Ca 4s": 0.067, "Pb 6p": 0.58}}, "gap_eV": {"r²SCAN": 3.74, "HSE06": 4.323, "dielectric-dependent hybrid": 4.692, "that hybrid with spin–orbit coupling": 4.229}, "structure_before_relaxing_A": {"symbols": ["O", "O", "O", "O", "O", "O", "O", "O", "O", "O", "O", "O", "Hf", "Hf", "Hf", "Hf", "Ca", "Pb", "Ca", "Pb"], "cell": [[5.567, 0.0, 0.0], [0.0, 5.567, 0.0], [0.0, 0.0, 8.238888]], "positions": [[1.252575, 1.530925, -0.205952], [4.036075, 1.252575, 0.205952], [1.530925, 4.314425, -0.205952], [4.314425, 4.036075, 0.205952], [0.278377, 0.0, 2.059722], [2.505123, 2.7835, 2.059722], [1.252575, 1.530925, 4.325396], [4.036075, 1.252575, 3.913492], [1.530925, 4.314425, 4.325396], [4.314425, 4.036075, 3.913492], [-0.278377, 0.0, 6.179166], [3.061877, 2.7835, 6.179166], [0.0, 0.0, 0.0], [2.7835, 2.7835, 0.0], [0.0, 0.0, 4.119444], [2.7835, 2.7835, 4.119444], [2.7835, 0.0, 2.059722], [0.0, 2.7835, 2.059722], [2.7835, 0.0, 6.179166], [0.0, 2.7835, 6.179166]]}, "structure_after_relaxing_A": {"symbols": ["O", "O", "O", "O", "O", "O", "O", "O", "O", "O", "O", "O", "Hf", "Hf", "Hf", "Hf", "Ca", "Pb", "Ca", "Pb"], "cell": [[5.567, 0.0, 0.0], [0.0, 5.567, 0.0], [0.0, 0.0, 8.304209]], "positions": [[1.090304, 1.69272, 8.070138], [3.828937, 1.049078, 0.369703], [1.738063, 4.517922, 7.934506], [4.476696, 3.87428, 0.234071], [0.442341, -0.042856, 2.076052], [2.448729, 3.01824, 2.076052], [1.090304, 1.69272, 4.386175], [3.828937, 1.049078, 3.782402], [1.738063, 4.517922, 4.521807], [4.476696, 3.87428, 3.918034], [5.124659, 0.042856, 6.228157], [3.118271, 2.54876, 6.228157], [-0.0, 0.0, 0.0], [2.7835, 2.7835, -0.0], [-0.0, 0.0, 4.152105], [2.7835, 2.7835, 4.152105], [2.78241, -0.174561, 2.076052], [-0.011605, 2.664029, 2.076052], [2.78459, 0.174561, 6.228157], [0.011605, 2.902971, 6.228157]]}}, {"material": "KTa₀.₅Nb₀.₅O₃", "is_an_ordered_model_of_an_alloy": true, "strains_along_the_cell_vectors_in_the_plane_percent": [-1.42, -1.42], "principal_strains_in_the_plane_percent": [-1.42, -1.42], "strain_along_the_growth_percent": 0.55, "mean_bonds_A": {"Ta–O": 1.98, "Nb–O": 1.982}, "mean_B_O_B_angles_degrees": {"in the plane": 180.0, "across the plane": 180.0}, "electronic_permittivity_r2scan": 5.25, "share_of_exact_exchange": 0.19, "orbitals_of_the_edges_r2scan": {"valence": {"O 2p": 1.0}, "conduction": {"Ta 5d": 0.427, "Nb 4d": 0.569}}, "gap_eV": {"r²SCAN": 2.282, "HSE06": 3.204, "dielectric-dependent hybrid": 3.432, "that hybrid with spin–orbit coupling": 3.348}, "structure_before_relaxing_A": {"symbols": ["O", "O", "O", "O", "O", "O", "O", "O", "O", "O", "O", "O", "Ta", "Nb", "Nb", "Ta", "K", "K", "K", "K"], "cell": [[5.567, 0.0, 0.0], [0.0, 5.567, 0.0], [0.0, 0.0, 8.054661]], "positions": [[1.252575, 1.530925, -0.201368], [4.036075, 1.252575, 0.201368], [1.530925, 4.314425, -0.201368], [4.314425, 4.036075, 0.201368], [0.278348, 0.0, 2.013665], [2.505152, 2.7835, 2.013665], [1.252575, 1.530925, 4.228698], [4.036075, 1.252575, 3.825962], [1.530925, 4.314425, 4.228698], [4.314425, 4.036075, 3.825962], [-0.278348, 0.0, 6.040995], [3.061848, 2.7835, 6.040995], [0.0, 0.0, 0.0], [2.7835, 2.7835, 0.0], [0.0, 0.0, 4.02733], [2.7835, 2.7835, 4.02733], [2.7835, 0.0, 2.013665], [0.0, 2.7835, 2.013665], [2.7835, 0.0, 6.040995], [0.0, 2.7835, 6.040995]]}, "structure_after_relaxing_A": {"symbols": ["O", "O", "O", "O", "O", "O", "O", "O", "O", "O", "O", "O", "Ta", "Nb", "Nb", "Ta", "K", "K", "K", "K"], "cell": [[5.567, 0.0, 0.0], [0.0, 5.567, 0.0], [-8.7e-05, 0.0, 8.030036]], "positions": [[1.391841, 1.392244, 8.029934], [4.174718, 1.391893, 9.8e-05], [1.392195, 4.175107, 8.029938], [4.175071, 4.174756, 0.000102], [1.1e-05, -7.7e-05, 2.003218], [2.783446, 2.783423, 2.0118], [1.391174, 1.391607, 4.015116], [4.175385, 1.391256, 4.014916], [1.391528, 4.175744, 4.01512], [4.175739, 4.175393, 4.01492], [5.566902, 7.7e-05, 6.026818], [2.783467, 2.783577, 6.018236], [-0.0, -0.0, -0.0], [2.7835, 2.7835, -0.0], [-4.4e-05, -0.0, 4.015018], [2.783456, 2.7835, 4.015018], [2.783409, -3.9e-05, 2.007546], [4.7e-05, 2.783461, 2.007472], [2.783504, 3.9e-05, 6.02249], [-0.000134, 2.783539, 6.022564]]}}], "superlattice": {"thicknesses_A": {"Ca₀.₅Pb₀.₅HfO₃": 22.8, "KTa₀.₅Nb₀.₅O₃": 26.1}, "atoms_held": [1, 3, 6, 8, 11, 14, 17, 20, 23, 26, 29, 31, 34, 36, 39, 42, 45, 48, 51, 53, 56, 59, 63, 66, 70, 73, 76, 79, 82, 85, 89, 92, 95, 98, 102, 105, 108, 111, 115, 118], "structure_before_relaxing_A": {"symbols": ["O", "O", "O", "O", "O", "O", "O", "O", "O", "O", "O", "O", "O", "O", "O", "O", "O", "O", "O", "O", "O", "O", "O", "O", "O", "O", "O", "O", "O", "O", "O", "O", "O", "Hf", "Hf", "Hf", "Hf", "Hf", "Hf", "Hf", "Hf", "Hf", "Hf", "Hf", "Ca", "Ca", "Ca", "Pb", "Pb", "Pb", "Ca", "Ca", "Pb", "Pb", "Pb", "O", "O", "O", "O", "O", "O", "O", "O", "O", "O", "O", "O", "O", "O", "O", "O", "O", "O", "O", "O", "O", "O", "O", "O", "O", "O", "O", "O", "O", "O", "O", "O", "O", "O", "O", "O", "O", "O", "O", "Ta", "Ta", "Ta", "Nb", "Nb", "Nb", "Nb", "Nb", "Nb", "Nb", "Ta", "Ta", "Ta", "K", "K", "K", "K", "K", "K", "K", "K", "K", "K", "K", "K", "K"], "cell": [[5.567, 0.0, 0.0], [0.0, 5.567, 0.0], [-0.000283, 0.0, 48.934192]], "positions": [[1.090021, 1.69272, 48.700121], [1.090304, 1.69272, 8.070138], [1.090304, 1.69272, 16.374347], [3.828937, 1.049078, 8.673912], [3.828937, 1.049078, 16.978121], [1.73778, 4.517922, 48.564489], [1.738063, 4.517922, 7.934506], [1.738063, 4.517922, 16.238715], [4.476696, 3.87428, 8.53828], [4.476696, 3.87428, 16.842489], [0.442341, 5.524144, 2.076052], [0.442341, 5.524144, 10.380261], [0.442341, 5.524144, 18.68447], [2.448729, 3.01824, 2.076052], [2.448729, 3.01824, 10.380261], [2.448729, 3.01824, 18.68447], [1.090304, 1.69272, 4.386175], [1.090304, 1.69272, 12.690384], [1.090304, 1.69272, 20.994593], [3.828937, 1.049078, 3.782402], [3.828937, 1.049078, 12.086611], [3.828937, 1.049078, 20.39082], [1.738063, 4.517922, 4.521807], [1.738063, 4.517922, 12.826016], [1.738063, 4.517922, 21.130225], [4.476696, 3.87428, 3.918034], [4.476696, 3.87428, 12.222243], [4.476696, 3.87428, 20.526452], [5.124659, 0.042856, 6.228157], [5.124659, 0.042856, 14.532366], [3.118271, 2.54876, 6.228157], [3.118271, 2.54876, 14.532366], [3.118271, 2.54876, 22.836575], [0.0, -0.0, -0.0], [0.0, -0.0, 8.304209], [0.0, -0.0, 16.608418], [2.7835, 2.7835, 8.304209], [2.7835, 2.7835, 16.608418], [0.0, -0.0, 4.152105], [0.0, -0.0, 12.456314], [0.0, -0.0, 20.760523], [2.7835, 2.7835, 4.152105], [2.7835, 2.7835, 12.456314], [2.7835, 2.7835, 20.760523], [2.78241, 5.392439, 2.076052], [2.78241, 5.392439, 10.380261], [2.78241, 5.392439, 18.68447], [5.555395, 2.664029, 2.076052], [5.555395, 2.664029, 10.380261], [5.555395, 2.664029, 18.68447], [2.78459, 0.174561, 6.228157], [2.78459, 0.174561, 14.532366], [0.011605, 2.902971, 6.228157], [0.011605, 2.902971, 14.532366], [0.011605, 2.902971, 22.836575], [1.391906, 1.392244, 24.843982], [1.391819, 1.392244, 32.874018], [1.391732, 1.392244, 40.904054], [4.174696, 1.391893, 24.844182], [4.174609, 1.391893, 32.874218], [4.174522, 1.391893, 40.904254], [4.174718, 1.391893, 9.8e-05], [1.39226, 4.175107, 24.843986], [1.392173, 4.175107, 32.874022], [1.392086, 4.175107, 40.904058], [4.175049, 4.174756, 24.844186], [4.174962, 4.174756, 32.874222], [4.174875, 4.174756, 40.904258], [4.175071, 4.174756, 0.000102], [-1.1e-05, 5.566923, 26.847302], [-9.8e-05, 5.566923, 34.877338], [-0.000185, 5.566923, 42.907374], [2.783424, 2.783423, 26.855884], [2.783337, 2.783423, 34.88592], [2.78325, 2.783423, 42.915956], [1.391152, 1.391607, 28.8592], [1.391065, 1.391607, 36.889236], [1.390978, 1.391607, 44.919272], [4.175363, 1.391256, 28.859], [4.175276, 1.391256, 36.889036], [4.175189, 1.391256, 44.919072], [1.391506, 4.175744, 28.859204], [1.391419, 4.175744, 36.88924], [1.391332, 4.175744, 44.919276], [4.175717, 4.175393, 28.859004], [4.17563, 4.175393, 36.88904], [4.175543, 4.175393, 44.919076], [-3.3e-05, 7.7e-05, 22.840866], [-0.00012, 7.7e-05, 30.870902], [-0.000207, 7.7e-05, 38.900938], [5.566706, 7.7e-05, 46.930974], [2.783445, 2.783577, 30.86232], [2.783358, 2.783577, 38.892356], [2.783271, 2.783577, 46.922392], [-2.2e-05, 0.0, 24.844084], [-0.000109, 0.0, 32.87412], [-0.000196, 0.0, 40.904156], [2.783478, 2.7835, 24.844084], [2.783391, 2.7835, 32.87412], [2.783304, 2.7835, 40.904156], [2.7835, 2.7835, -0.0], [-6.6e-05, 0.0, 28.859102], [-0.000153, 0.0, 36.889138], [-0.00024, 0.0, 44.919174], [2.783434, 2.7835, 28.859102], [2.783347, 2.7835, 36.889138], [2.78326, 2.7835, 44.919174], [2.783387, 5.566961, 26.85163], [2.7833, 5.566961, 34.881666], [2.783213, 5.566961, 42.911702], [2.5e-05, 2.783461, 26.851556], [-6.2e-05, 2.783461, 34.881592], [-0.000149, 2.783461, 42.911628], [2.783569, 3.9e-05, 22.836538], [2.783482, 3.9e-05, 30.866574], [2.783395, 3.9e-05, 38.89661], [2.783308, 3.9e-05, 46.926646], [-0.000156, 2.783539, 30.866648], [5.566757, 2.783539, 38.896684], [5.56667, 2.783539, 46.92672]]}, "structure_after_relaxing_A": {"symbols": ["O", "O", "O", "O", "O", "O", "O", "O", "O", "O", "O", "O", "O", "O", "O", "O", "O", "O", "O", "O", "O", "O", "O", "O", "O", "O", "O", "O", "O", "O", "O", "O", "O", "Hf", "Hf", "Hf", "Hf", "Hf", "Hf", "Hf", "Hf", "Hf", "Hf", "Hf", "Ca", "Ca", "Ca", "Pb", "Pb", "Pb", "Ca", "Ca", "Pb", "Pb", "Pb", "O", "O", "O", "O", "O", "O", "O", "O", "O", "O", "O", "O", "O", "O", "O", "O", "O", "O", "O", "O", "O", "O", "O", "O", "O", "O", "O", "O", "O", "O", "O", "O", "O", "O", "O", "O", "O", "O", "O", "Ta", "Ta", "Ta", "Nb", "Nb", "Nb", "Nb", "Nb", "Nb", "Nb", "Ta", "Ta", "Ta", "K", "K", "K", "K", "K", "K", "K", "K", "K", "K", "K", "K", "K"], "cell": [[5.567, 0.0, 0.0], [0.0, 5.567, 0.0], [-0.000283, 0.0, 48.934192]], "positions": [[1.202617, 1.647557, 48.931167], [1.090304, 1.69272, 8.070138], [1.062556, 1.709902, 16.418022], [3.828937, 1.049078, 8.673912], [3.793908, 1.023609, 16.930136], [1.647891, 4.380891, 48.914639], [1.738063, 4.517922, 7.934506], [1.737018, 4.528939, 16.261535], [4.476696, 3.87428, 8.53828], [4.496268, 3.845238, 16.79889], [0.352459, 5.526722, 2.113417], [0.442341, 5.524144, 10.380261], [0.352526, 5.569245, 18.660151], [2.517786, 2.980165, 2.083543], [2.448729, 3.01824, 10.380261], [2.536926, 2.977073, 18.664229], [1.05141, 1.712181, 4.345563], [1.090304, 1.69272, 12.690384], [1.044936, 1.724045, 20.956992], [3.783307, 1.013034, 3.811504], [3.828937, 1.049078, 12.086611], [3.851884, 1.051973, 20.349581], [1.725574, 4.518855, 4.503131], [1.738063, 4.517922, 12.826016], [1.718552, 4.484242, 20.774555], [4.490945, 3.841728, 3.986871], [4.476696, 3.87428, 12.222243], [4.507859, 3.828558, 20.791712], [5.124482, 0.060039, 6.240998], [5.124659, 0.042856, 14.532366], [3.099935, 2.53936, 6.230067], [3.118271, 2.54876, 14.532366], [2.907397, 2.745529, 22.895031], [-0.002867, -0.003565, 0.051481], [0.0, 0.0, 8.304209], [-0.029564, 0.000985, 16.587524], [2.7835, 2.7835, 8.304209], [2.784067, 2.782303, 16.59485], [-0.031142, 0.00269, 4.177262], [0.0, 0.0, 12.456314], [0.016106, -0.013434, 20.729009], [2.778078, 2.777451, 4.150218], [2.7835, 2.7835, 12.456314], [2.768181, 2.758194, 20.734902], [2.727779, 5.402059, 2.044372], [2.78241, 5.392439, 10.380261], [2.704027, 5.399789, 18.665052], [5.571402, 2.707571, 2.096512], [5.555395, 2.664029, 10.380261], [5.550802, 2.659438, 18.688433], [2.781517, 0.16696, 6.223821], [2.78459, 0.174561, 14.532366], [0.005131, 2.896326, 6.225449], [0.011605, 2.902971, 14.532366], [-0.0195, 2.8433, 22.783104], [1.414797, 1.385908, 24.865153], [1.391819, 1.392244, 32.874018], [1.396945, 1.399357, 40.897041], [4.201912, 1.412722, 24.931678], [4.174609, 1.391893, 32.874218], [4.173196, 1.399018, 40.906354], [3.895014, 1.200414, 0.365442], [1.392719, 4.169673, 24.837295], [1.392173, 4.175107, 32.874022], [1.397362, 4.175562, 40.894194], [4.178656, 4.1886, 24.921009], [4.174962, 4.174756, 32.874222], [4.17347, 4.175219, 40.903422], [4.320459, 3.964896, 0.211544], [0.031506, 5.564394, 26.879449], [-9.8e-05, 5.566923, 34.877338], [0.017798, 5.569511, 42.888927], [2.769644, 2.791479, 26.886949], [2.783337, 2.783423, 34.88592], [2.771224, 2.795689, 42.920247], [1.396528, 1.395034, 28.887736], [1.391065, 1.391607, 36.889236], [1.405653, 1.402257, 44.932972], [4.18042, 1.394361, 28.870983], [4.175276, 1.391256, 36.889036], [4.186005, 1.413153, 44.879698], [1.397386, 4.178942, 28.890644], [1.391419, 4.175744, 36.88924], [1.398308, 4.179635, 44.950144], [4.180803, 4.178433, 28.875459], [4.17563, 4.175393, 36.88904], [4.172355, 4.189842, 44.895534], [-0.072684, 0.012289, 22.895332], [-0.000677, 0.002355, 30.882618], [-0.000207, 7.7e-05, 38.900938], [5.501041, 0.028816, 46.888817], [2.790349, 2.784123, 30.876686], [2.783358, 2.783577, 38.892356], [2.871216, 2.761711, 46.954475], [-0.007253, 0.026329, 24.873712], [-0.000109, 0.0, 32.87412], [0.002708, 0.003516, 40.921904], [2.786854, 2.801383, 24.874678], [2.783391, 2.7835, 32.87412], [2.784209, 2.787592, 40.871327], [2.755404, 2.780595, -0.031318], [0.006717, 0.004029, 28.876814], [-0.000153, 0.0, 36.889138], [0.001489, 0.01533, 44.954794], [2.787525, 2.788029, 28.877929], [2.783347, 2.7835, 36.889138], [2.79469, 2.794696, 44.86632], [2.788647, 5.574673, 26.888468], [2.7833, 5.566961, 34.881666], [2.786625, 5.574678, 42.902789], [0.00624, 2.793282, 26.892111], [-6.2e-05, 2.783461, 34.881592], [0.005078, 2.79163, 42.902164], [2.780875, 0.015457, 22.847568], [2.78646, 0.00178, 30.878563], [2.783395, 3.9e-05, 38.89661], [2.783785, 0.017829, 46.896729], [0.002225, 2.785249, 30.878603], [5.566757, 2.783539, 38.896684], [5.580466, 2.818533, 46.889023]]}}, "run_times": ["r²SCAN relaxation of a strained layer in the DFT code, 4 runs (20 atoms): 25 to 92 s each on 16 vCPUs (AMD EPYC, Intel Xeon).", "r²SCAN bands and permittivity of a strained layer in the DFT code, 2 runs (20 atoms): 56 to 85 s each on 16 vCPUs (AMD EPYC).", "r²SCAN, HSE06, dielectric-dependent hybrid and spin–orbit levels of a strained layer in the DFT code, 2 runs (20 atoms): 152 to 330 s each on 16 vCPUs (Intel Xeon).", "r²SCAN relaxation of the superlattice (120 atoms): 440 s on 16 vCPUs (Intel Xeon)."]}